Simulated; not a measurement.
{"formula": "Ti2Ta4Nb5", "space_group": "P-1", "property": "optical response and colour of a metal", "method": {"name": "r²SCAN", "program": "dft", "known_error": "In our tests on 21 metals, its reflectance near 633 nm missed the measured one by 4 percentage points in the median, but by 19 to 28 in copper, TiN and AuAl₂, and in an earlier test by 38 in VN."}, "notes": ["The spectrum is that of independent particles, without local fields or spin–orbit coupling. The free electrons' damping isn't calculated, but taken as 0.1 eV. The transitions between bands are smeared by 0.1 eV, and their lifetimes, which would smooth peaks and dips, are left out.", "A reflectance is a flat surface's at normal incidence, and the colour is that of its mirror reflection in daylight. They and ε are means over polarisations. The film is free-standing and has that mean ε, and the sunlight is AM1.5G. The sphere is far smaller than the wavelength, and a value for a range is a mean over photon energy. The dip is the lowest clear local minimum from 390 to 750 nm, and its place is only rough.", "The lowest plasmon is taken as the first energy at which ε₁ rises through zero with an ε₂ under 2, or under 5 if that zero is sharp. The strongest peak of energy loss can lie far higher. Over 8 eV ε₁ often grazes zero, so the plasmon can be many eV wide, and another zero could have counted. Its energy hasn't been tested against measurement."], "structure": {"cell": {"a": 2.836, "b": 7.192, "c": 9.775, "alpha": 92.99, "beta": 95.62, "gamma": 97.42}, "sites": [["Ti", "2i", 0.3874, 0.2755, 0.8177], ["Ta", "2i", 0.1142, 0.8188, 0.4521], ["Ta", "2i", 0.1591, 0.6354, 0.9096], ["Nb", "1a", 0, 0, 0], ["Nb", "2i", 0.2821, 0.4543, 0.3642], ["Nb", "2i", 0.4326, 0.0907, 0.2717]], "relaxed_in": "r²SCAN", "starting_structure": "a calculated one from the Alexandria database"}, "values": {"unscreened_plasma_energy_of_free_electrons_eV": 5.18, "least_unscreened_plasma_energy_over_polarisations_eV": 4.84, "polarisation_of_plasmon_and_onset": "in the direction in which the crystal conducts best", "lowest_plasmon_eV": 10.12, "interband_onset_eV": null, "reflectance_percent": {"450 nm": 50, "550 nm": 47, "633 nm": 55, "650 nm": 59}, "permittivity_at_633_nm": {"ε1": -4.7, "ε2": 12}, "dip_in_reflectance": {"wavelength_nm": 540, "reflectance_percent": 47}, "interband_ε2": {"0.5 eV": 158, "0.75 eV": 62, "1 eV": 30, "1.25 eV": 20, "1.5 eV": 15, "2 eV": 12, "3 eV": 17, "5 eV": 19}, "plasmonic_quality_−ε1/ε2_at_633_nm": 0.4, "colour_CIELAB": {"L*": 75, "a*": 5, "b*": -1, "C*": 5}, "sunlight_absorbed_by_an_opaque_piece_percent": 32, "daylight_through_a_10_nm_film_percent": 31, "width_of_hyperbolic_range_eV": 0.0, "absorption_of_a_small_sphere_in_water_um2_per_um3": {"400 to 700 nm": 16, "700 to 1350 nm": 3.6}, "mean_interband_ε2_from_800_to_2500_nm": 46}, "ground_state": {"method": "r²SCAN", "program": "dft", "energy_above_hull_meV_per_atom": 24, "magnetic_order": "none"}, "notes_on_the_results": {"notes": ["The free electrons' plasma energy is 5.18 eV (5.7 at 27° from a, 5.0 at 35° from b and 4.8 nearly perpendicular to the ab plane). The plasmon is given for light polarised in the direction in which the crystal conducts best. That polarisation's ε₁ first rises through zero at 2.12 eV, but with an ε₂ of 13 that is too damped to count as a plasmon. The lowest zero that is sharp, or has little loss, is the plasmon at 10.12 eV.", "Up to 8 eV, the mean ε₂ of the transitions between bands has a local peak of 20 at 4.8 eV. For light polarised in the direction in which the crystal conducts best, the ε₂ of the transitions between bands is already over 1 at 0.3 eV, the lowest energy that is looked at, so no onset is given. A clear window, in which it stays under 1 just above the plasmon, is looked for only where the plasmon lies under 5 eV.", "At 633 nm, depending on the polarisation, the reflectance runs from 51 to 58%, a contrast of 7 points.", "Between 0.5 and 5 eV, a small sphere of it in water absorbs with its most prominent peak at 2.02 eV, where its cross-section for each volume is 18 μm² per μm³ and ε is −4.6 + 11i for the polarisation that absorbs most. By 5 eV that cross-section has risen further, to 28. The sphere's plasmon needs ε₁ near −3.5 and a small ε₂.", "From 2.10 eV to 2.32 eV, ε₁ is negative for one polarisation and positive for another, and that is the widest of several such stretches. But to count as hyperbolic it has to be larger in size than ε₂ in both, and no such range is 0.05 eV wide. Within that stretch it comes nearest at 2.20 eV, where ε is −1.5 + 13i at 40° from c and 1.5 + 14i at 36° from a."]}, "run_times": {"this_property": ["r²SCAN single point with independent-particle optics (11 atoms, 360 k-points, 180-point k-mesh for the optics, 186 bands, k·p interpolation between the k-points): 99 s on 16 vCPUs (AMD EPYC)."]}}